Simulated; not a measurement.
{"formula": "SrMg2Cu2Ge2", "space_group": "R-3m", "property": "phonon-limited electrical resistivity", "method": {"name": "Harmonic phonons and their coupling to the electrons by linear response in r²SCAN, without spin–orbit coupling, and then the Boltzmann equation, whose result our own script scales to the converged plasma energy", "program": "dft", "known_error": "In our tests it gave 0.35 to 1.6 times the measured resistivities of 37 compounds, and typically 0.85 times."}, "notes": ["The mesh of phonons stands for a supercell 13 Å wide. The electrons' smearing of 0.4 eV, with which the phonons were calculated, can hide a weak charge-density wave. For the sums over the Fermi surface, the phonons and their coupling were interpolated onto a much denser mesh.", "The resistivity that is given without an axis is the inverse of the conductivity's mean over directions, the mean free path is a mean too, and the plasma energy a root mean square.", "The wire is a square one along the best of three directions at right angles, whose walls scatter every electron diffusely. Wires in other directions may differ: in our two tests on cubic metals, they gave up to 7% more in NiAl, and about twice as much in ReO₃.", "In our tests on 20 superconductors, λ in r²SCAN was typically 1.5 times the value inferred from experiment."], "caution": "Some of these results are doubtful; see the notes after them.", "values": {"resistivity_300K_microohm_cm": 19, "resistivity_by_axis_300K_microohm_cm": {"a": 15, "c": 35}, "resistivity_rise_300K_percent_per_K": 0.36, "resistivity_77K_microohm_cm": 3.0, "resistivity_of_8nm_wire_along_best_of_three_axes_300K_microohm_cm": 35, "current_weighted_mean_free_path_300K_nm": 14, "drude_lifetime_300K_fs": 19, "electronic_thermal_conductivity_by_wiedemann_franz_300K_W_per_m_K": 39, "plasma_energy_eV": 3.7, "plasma_energy_by_axis_eV": {"a": 4.0, "c": 2.8}, "root_mean_square_fermi_speed_1e6_m_per_s": 0.68, "states_of_both_spins_at_fermi_level_per_eV_per_atom": 0.22, "electron_phonon_coupling_lambda": 0.23, "transport_electron_phonon_coupling": 0.22, "phonon_energy_below_which_half_of_the_transport_coupling_lies_meV": 15, "phonon_energy_below_which_half_of_the_resistivity_at_77K_lies_meV": 14}, "structure": {"cell": {"a": 4.292, "c": 25.754}, "sites": [["Sr", "3a", 0, 0, 0], ["Mg", "6c", 0, 0, 0.1348], ["Cu", "6c", 0, 0, 0.4259], ["Ge", "6c", 0, 0, 0.2477]], "relaxed_in": "r²SCAN", "starting_structure": "a calculated one from the Alexandria database"}, "ground_state": {"method": "r²SCAN", "program": "dft", "energy_above_hull_meV_per_atom": 16, "magnetic_order": "none"}, "notes_on_the_results": {"notes": ["In μΩ cm, the resistivity is 1207 times the transport coupling, λ_tr, over the square of the plasma energy in eV, times 0.96 for how fully 300 K excites the phonons, and times 1.00 for the rest: the current favours the states that scatter least, and the bands change within kT of the Fermi level. The rise with temperature and the value at 77 K are by Ziman's formula, which at 77 K lay 10 to 80% above the full Boltzmann equation in our tests.", "The mean free path isn't scaled to the converged plasma energy, and its convergence with the mesh for the Fermi surface wasn't checked. With an eighth of the points on the mesh for the Fermi surface, the resistivity comes out within 1%, and the wire's differs by under 1%. The full mesh's density of states is within 3% of the converged one. The phonons' own mesh wasn't refined. At q = (0, 0, 1.5) and q = (0.5, 0, 0.5) in the reciprocal axes of the cell that is given, where a distortion would double the primitive cell, the phonons are merely interpolated, so an instability there could be missed."]}, "run_times": {"this_property": ["r²SCAN single point, 2 runs (7 atoms): 7 s (81 k-points) and 21 s (722 k-points) on 4 vCPUs (Intel Xeon).", "r²SCAN relaxation (7 atoms, 338 k-points, 3 steps): 22 s on 4 vCPUs (Intel Xeon).", "r²SCAN DFPT electron–phonon coupling with its ground state, Boltzmann resistivity and Eliashberg equations (7 atoms, 432 k-points, 16-point q-mesh, 8,192-point fine k- and q-mesh): 9.4 min on 60 vCPUs (Intel Xeon).", "Together these used 9.5 vCPU-hours."]}}